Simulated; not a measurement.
{"formula": "TeF4", "space_group": "P2_12_12_1", "property": "refractive index and optical absorption", "method": {"name": "r²SCAN+rVV10 by independent particles, moved to HSE06's gap, without excitons, local fields, phonons or spin–orbit coupling", "program": "dft", "known_error": "In our tests on 54 crystals with direct gaps over 1.2 eV, it missed the refractive index measured below the gap by 3% on average, while Abbe numbers were about a quarter too high, and absorption near the edge was often only half the measured."}, "notes": ["Local fields would lower the index and the absorption most for light polarised perpendicular to its chains. If p, d or f levels of Te form a band edge, spin–orbit coupling mixes them, which can shrink the spread between polarisations.", "The onsets rest on HSE06's gap, which is too narrow in such halides, and leave out excitons, which lower a real edge and so take back part of that error. In our tests on five, that gap lay from 1.5 eV under the measured edge of absorption to 0.3 above it.", "Coordinates of k are in the reciprocal axes of the conventional cell.", "The remaining notes are on the crystal's structure and ground state.", "The gap of a halide in r²SCAN+rVV10 is typically 25 to 35% too narrow, by our tests.", "With spin–orbit coupling a gap in r²SCAN+rVV10 is usually too narrow, so it needn't be nearer the real one than the gap without."], "caution": "Some of these results are doubtful; see the notes after them.", "values": {"refractive_index_at_long_wavelengths": 1.68, "electronic_permittivity": 2.82, "refractive_index_at_589_nm": 1.7, "refractive_index_at_589_nm_by_polarisation": {"along a": 1.66, "along b": 1.75, "along c": 1.7}, "birefringence_at_long_wavelengths": 0.086, "birefringence_at_589_nm": 0.095, "abbe_number": 38, "onset_of_direct_absorption_at_1_per_μm_eV": 5.88, "onset_above_band_gap_eV": 0.01, "onset_of_direct_absorption_at_10_per_μm_eV": 6.08, "direct_absorption_at_589_nm_per_μm": 0, "efficiency_of_an_ideal_solar_cell_0.5_μm_thick_by_direct_absorption_percent": 0.0}, "structure": {"cell": {"a": 4.894, "b": 6.445, "c": 8.972}, "sites": [["Te", "4a", 0.1484, -0.0064, 0.3707], ["F", "4a", 0.1215, 0.678, 0.252], ["F", "4a", 0.0098, 0.1161, 0.9389], ["F", "4a", 0.1642, 0.974, 0.6911], ["F", "4a", 0.2112, 0.7451, 0.9259]], "relaxed_in": "r²SCAN+rVV10", "starting_structure": "a measured one from the Crystallography Open Database"}, "ground_state": {"method": "r²SCAN+rVV10", "program": "dft", "energy_above_hull_meV_per_atom": 0, "magnetic_order": "none"}, "notes_on_the_results": {"notes": ["Every transition is moved up by 0.92 eV, which makes the least direct gap 5.88 eV, as in HSE06. That is also its band gap, to within 0.02 eV.", "The transition across r²SCAN+rVV10's least direct gap, at a point near k = (0.47, 0, 0), is allowed: its Kane energy 2|p|²/m is 1.9 eV, as a mean over polarisations (0.97 along a, 0.01 along b and 4.8 along c). Several states lie at each end, and the Kane energy is summed over those at one end.", "Some polarisation reaches 1 per μm at 5.88 eV, and at 6.12 eV all of them do, a spread of 0.23 eV. By axis, it is first reached at 5.90 eV along a, 6.12 eV along b and 5.88 eV along c.", "Up to 13 eV, the mean ε₂, smoothed, has peaks of 4.0 at 6.8 eV, 3.2 at 8.0 eV, 3.0 at 9.4 eV and 2.4 at 10.5 eV.", "Spin–orbit coupling, which is left out, narrows the least direct gap by 0.18 eV, and may move the onsets by as much.", "The remaining notes are on the crystal's structure and ground state.", "Its volume ends 12% smaller and its cell's a ends 9% shorter than in the measured structure from which it began. The calculation leaves out thermal and zero-point expansion."]}, "run_times": {"this_property": ["HSE06 single point with band energies (20 atoms, 24 k-points, bands at 3 k-points): 40 s on 16 vCPUs (AMD EPYC).", "r²SCAN+rVV10 single point with independent-particle optics, 2 runs (20 atoms, 72 k-points): 47 s (1 k-point for the optics, 39 empty bands) and 8.8 min (61 empty bands) on 4 vCPUs (Intel Xeon).", "Together these used 49 vCPU-minutes."]}}